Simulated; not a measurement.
{"formula": "CsAgH2", "space_group": "I-42d", "property": "band gap", "method": {"name": "HSE06, without phonons or spin–orbit coupling, but for the values that name the coupling", "program": "dft", "known_error": "In our tests on 80 compounds of Cu or Ag, HSE06 missed the measured gap by 0.35 eV on average, and was usually too narrow."}, "caution": "The crystal's structure or ground state is in some doubt; see the notes after the results.", "values": {"band_gap_eV": 3.54, "gap_type": "direct", "valence_top_at": "Γ", "conduction_bottom_at": "Γ", "least_direct_gap_eV": 3.54, "band_gap_with_spin_orbit_eV": 3.53}, "structure": {"cell": {"a": 6.052, "c": 8.541}, "sites": [["Cs", "4a", 0, 0, 0], ["Ag", "4b", 0, 0, 0.5], ["H", "8d", 0.4803, 0.25, 0.125]], "relaxed_in": "r²SCAN", "starting_structure": "a calculated one from the Alexandria database"}, "ground_state": {"method": "r²SCAN", "program": "dft", "energy_above_hull_meV_per_atom": 10, "band_gap_eV": 2.68, "magnetic_order": "none"}, "notes_on_the_results": {"notes": ["The gap with spin–orbit coupling is HSE06's, less the 0.01 eV that the coupling takes from the gap in r²SCAN on this structure.", "The remaining notes are on the crystal's structure and ground state.", "Another structure of this formula, one from our own calculations in space group C2/c, lies 9 meV per atom below the crystal."]}, "run_times": {"this_property": ["HSE06 single point with band energies (8 atoms, 75 k-points, bands at 4 k-points): 12 s on 16 vCPUs (AMD EPYC).", "r²SCAN+SOC single point with band energies (8 atoms, 75 k-points, with a search for the band edges over many further k-points): 11 s on 16 vCPUs (AMD EPYC).", "Together these used 6.1 vCPU-minutes.", "Of these, the runs added for a study of the band edges with spin–orbit coupling (methods run: r²SCAN+SOC) used 2.9 vCPU-minutes.", "A calculation may also rest on runs that weren't added for it."]}}